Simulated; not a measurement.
{"formula": "MgTi2O5", "space_group": "Cmcm", "property": "the elastic constants, and the bulk, shear and Young's moduli, in a hybrid", "method": {"name": "small strains in a hybrid, starting from the crystal as relaxed in HSEsol", "program": "dft", "run_in": "HSEsol", "as_run": ["The DFT code strained the relaxed crystal in HSEsol. Its stresses are corrected for a coarse k-mesh by runs of r²SCAN."], "in_general": "The crystal is strained slightly along each independent direction, in the hybrid that relaxed it and its own magnetic order. Each cell's atoms are relaxed on a coarse k-mesh, and r²SCAN's change of stress on a fine one corrects for that, except in a magnetic or correlated insulator, or where a strain nearly closes r²SCAN's gap. The moduli are Hill's means at 0 K. The DFT code relaxes the crystal and each strained cell's atoms, and gives the stresses. Our own scripts combine them and fit the constants.", "caveats": ["Real samples have Mg and Ti partly exchanged. This is the fully ordered structure."]}, "notes": ["The DFT code strained the relaxed crystal in HSEsol. Its stresses are corrected for a coarse k-mesh by runs of r²SCAN."], "values": {"bulk_modulus_in_GPa": 190, "shear_modulus_in_GPa": 84, "Young's_modulus_in_GPa": 219}, "structure": {"cell": {"a": 3.699, "b": 9.635, "c": 9.921}, "sites": [["Mg", "4c", 0, 0.1959, 0.25], ["Ti", "8f", 0, 0.1331, 0.5666], ["O", "4c", 0, 0.7845, 0.25], ["O", "8f", 0, 0.0463, 0.1124], ["O", "8f", 0, 0.3132, 0.0616]], "relaxed_in": "HSEsol", "starting_structure": "a calculated one from the Materials Project"}, "notes_on_the_results": {"notes": ["Elastic constants in GPa (atoms relaxed under strains of about 1%, x along a and y in the plane of a and b): C₁₁ = 352, C₁₂ = 167, C₁₃ = 119, C₂₂ = 316, C₂₃ = 102, C₃₃ = 288, C₄₄ = 88.2, C₅₅ = 94.7, C₆₆ = 57.0.", "A polycrystal, by Hill's mean: bulk modulus 190 GPa, shear modulus 83.8 GPa, Young's modulus 219 GPa, Poisson's ratio 0.31.", "Held at the hybrid's lattice and not its own, and with its atoms relaxed, r²SCAN gives a bulk modulus of 198 GPa and a shear modulus of 80.6 GPa."]}, "run_times": {"this_calculation": ["r²SCAN relaxation in a fixed cell for the elastic constants, 7 runs (16 atoms, 108 k-points): from 16 s (6 steps) to 56 s (7 steps) on 16 vCPUs (AMD EPYC), summing to 3.4 min.", "HSEsol relaxation in a fixed cell for the elastic constants, 6 runs (16 atoms, 24 k-points): from 64 s (4 steps) to 4.5 min (5 steps) on 16 vCPUs, summing to 13 min.", "r²SCAN single point for the elastic constants, 12 runs (16 atoms): from 3 s (24 k-points) to 18 s (108 k-points) on 4 vCPUs (AMD EPYC), summing to 2.0 min.", "Together these used 4.6 vCPU-hours."]}}